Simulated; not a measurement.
{"material": "amorphous SiO₂/largely crystalline HfO₂ with an oxide layer of 75% Sn and 25% Y", "family": "dipole layers between amorphous silica and largely crystalline hafnia", "design": {"dopant": "Sn", "codopant": "Y", "share": 25}, "added_cations_1e14_per_cm2": {"Sn": 5.44, "Y": 1.81}, "method": "Learned potentials made this structure. NEP89 quenched the two films, and PET-MAD relaxed them, and then, with every mass set to 25 u, melted the middle of the stack at 5000 K, held it at 3200 K for 4.5 ps, cooled it to 1400 K in 9 ps and then to 100 K, and relaxed it. r²SCAN at 500 eV (PAW, Γ point, dipole correction) then relaxed it for up to 12 steps, towards 0.12 eV/Å. Atoms tagged 0 stayed where the potentials put them, and those tagged 2 moved as one body. The undoped stacks' and crystalline oxides' values were calculated beforehand in the DFT code, with the same PAW files. A threshold shift is the vacuum step of a blank, which is the same stack with a layer of HfO₂, less this stack's.", "check_against_measurements": "This method missed its check: for six elements, differences between mean shifts were 0.32 V off, where 0.25 was allowed and predicting no change gives 0.44. That supports a large change's direction, and not its size. The other quantities are unchecked. No measured shift was compared for Sn. Measured with Y alone, in other stacks: −0.14 V for 0.1 nm of its oxide, and −0.22 V for 0.7 nm (Zheng et al., IEEE Transactions on Electron Devices, 2022).", "limits": "There is no silicon channel, gate metal or fixed charge, and the layer was put at the interface by hand. The potentials have no explicit long-range electrostatics. PET-MAD's energies favour large dipoles more than r²SCAN's do, so it probably exaggerates differences between layers. The slab's free faces can set its gap. The melt's height is fixed by an assumed volume for each oxide, which the added thickness mostly repeats.", "note": "This is one small glass. Its step scatters from glass to glass by 0.6 to 1.2 V, depending on the layer, so only the mean of many is a prediction. A state's shares are as the DFT code divides it among the atoms, and another division would give other shares.", "zero_of_the_shifts": "The blank only adds HfO₂ to HfO₂, which should shift nothing, yet its vacuum step lies 0.26 ± 0.05 V from that of the stack with no layer, for an unknown cause. So the zero of these shifts is unsure by about that much, and those from the blank were mostly more negative than the measured ones. This layer's mean shift is negative from the blank and positive from the stack with no layer, so the calculation doesn't show which way it moves a threshold.", "threshold_shift_of_all_cells_V": {"mean": -0.056, "standard_error": 0.067, "cells": 123, "mean_from_the_stack_with_no_layer": 0.187}, "r2SCAN": {"vacuum_step_hafnia_less_silica_eV": -0.82, "slab_gap_eV": 2.849, "highest_filled_state_shares": {"O": 0.95, "Si": 0.0, "Hf": 0.05, "Y": 0.0, "Sn": 0.0}, "lowest_empty_state_shares": {"O": 0.59, "Si": 0.04, "Hf": 0.01, "Y": 0.01, "Sn": 0.35}, "threshold_shift_V": -0.729, "largest_force_left_eV_per_angstrom": 0.572, "dopants": {"Sn": {"effective_coordination_number": 4.81, "oxygen_bond_angstrom": 2.025, "share_of_its_oxygens_on_Si": 0.36, "share_of_its_oxygens_on_Hf": 0.45}, "Y": {"effective_coordination_number": 6.56, "oxygen_bond_angstrom": 2.369, "share_of_its_oxygens_on_Si": 0.45, "share_of_its_oxygens_on_Hf": 0.27}}, "Si_O_Si_bridges": 43, "oxygens_on_one_Si": 10, "O_O_bonds": 0}, "structure_from_the_learned_potentials": {"cell_angstrom": [10.5, 10.5, 29.0], "elements": "O O Si O O O O O O O Si O O O Si Si O O Si Si O O Si Si O O Si O Si Si O Si Si Si Si Si O Si Si O Si O Si O O O O O Si O O O O O O Si O O O O O O O Si O O Si O O O O O Hf O O Hf O O O O O Hf Hf Hf O Hf O O O O Hf O O O Hf O O Hf Hf O O O O O O O Hf O O O Hf Hf Hf O O O O O O O O Hf O O O Hf Hf Hf O Hf O Hf O O Hf O O O O Hf Hf Hf O O O Y O O Sn O Sn Sn O Sn Sn O O O O O O O Y O Sn O O", "tags": "01011101001011010000100101111100011100000000010100001111011111011111100021121221221111222221221111221121121221112112212122112112122221121122122111111111111111111111111", "positions_angstrom": [[8.918, 8.432, 8.284], [5.422, 8.9, 12.038], [9.775, 1.052, 7.05], [7.908, 10.108, 10.06], [9.938, 8.6, 10.867], [5.726, 0.829, 10.931], [4.837, 8.443, 7.882], [0.247, 9.045, 13.517], [6.283, 1.078, 8.498], [0.777, 1.049, 6.463], [6.943, 1.945, 13.882], [5.702, 6.305, 5.454], [1.299, 10.489, 10.442], [4.584, 6.47, 9.848], [7.134, 6.383, 6.326], [2.611, 9.798, 11.058], [3.78, 4.45, 5.199], [2.109, 9.531, 5.338], [1.842, 8.138, 6.18], [5.511, 2.351, 7.852], [7.131, 0.044, 18.022], [2.535, 3.349, 7.153], [4.111, 5.93, 5.85], [8.322, 3.814, 10.41], [6.579, 3.515, 7.63], [1.976, 8.447, 11.695], [0.465, 1.25, 9.918], [4.546, 4.334, 11.445], [0.418, 8.238, 12.117], [8.615, 8.651, 9.885], [4.159, 5.885, 7.474], [8.142, 3.76, 7.352], [2.794, 3.078, 8.722], [9.946, 2.181, 12.814], [3.599, 5.314, 10.556], [0.253, 10.257, 14.668], [8.94, 2.442, 6.751], [2.239, 0.499, 6.036], [9.228, 8.556, 6.694], [8.087, 7.658, 5.924], [5.133, 6.892, 8.317], [8.111, 5.044, 6.327], [3.501, 2.99, 5.888], [4.367, 2.756, 8.921], [4.866, 2.257, 6.378], [10.26, 1.79, 11.258], [2.849, 6.98, 5.531], [7.117, 4.567, 11.208], [3.508, 9.333, 8.212], [3.264, 0.193, 7.318], [6.653, 6.576, 7.868], [2.259, 8.384, 7.749], [7.619, 7.53, 10.535], [2.41, 5.813, 11.578], [0.405, 3.445, 13.26], [5.171, 10.483, 12.174], [0.204, 7.961, 6.236], [2.692, 4.506, 9.493], [7.828, 2.257, 10.332], [5.868, 5.983, 13.014], [5.991, 0.617, 13.434], [3.52, 0.109, 12.148], [8.663, 4.085, 8.863], [6.993, 0.936, 9.954], [3.577, 9.565, 9.786], [9.657, 4.39, 11.103], [5.914, 4.474, 12.306], [1.627, 2.214, 9.359], [8.335, 2.254, 13.026], [9.102, 10.183, 6.441], [2.8, 1.732, 5.106], [9.939, 0.973, 8.67], [10.326, 8.156, 23.468], [8.565, 0.145, 20.235], [8.676, 2.765, 20.086], [6.825, 2.908, 23.47], [1.422, 5.38, 20.191], [1.578, 4.202, 23.842], [3.325, 1.433, 22.08], [5.005, 10.17, 20.12], [10.324, 9.408, 21.884], [3.325, 2.907, 23.468], [5.378, 1.68, 17.68], [10.359, 9.227, 19.698], [1.745, 5.5, 16.839], [8.45, 6.774, 18.383], [8.576, 1.762, 23.894], [3.325, 6.684, 22.082], [6.826, 6.683, 22.082], [8.574, 9.451, 23.842], [8.576, 5.571, 22.369], [3.457, 7.505, 18.654], [10.326, 6.686, 22.078], [1.574, 1.76, 23.892], [1.507, 1.426, 18.194], [10.131, 2.726, 17.892], [4.896, 8.524, 14.938], [10.282, 4.015, 19.803], [3.326, 8.157, 23.469], [5.075, 1.761, 23.894], [1.608, 0.158, 20.195], [10.312, 0.205, 18.286], [10.325, 1.434, 22.082], [4.79, 2.906, 16.322], [4.944, 10.493, 16.581], [5.076, 7.011, 23.894], [5.078, 6.224, 18.416], [6.824, 9.406, 21.886], [10.324, 4.158, 21.888], [7.834, 8.214, 13.885], [6.871, 9.41, 19.736], [8.635, 1.403, 18.569], [6.827, 8.156, 23.469], [1.756, 2.873, 16.535], [5.368, 2.634, 19.814], [5.071, 4.202, 23.843], [8.572, 4.203, 23.844], [1.516, 8.11, 20.104], [6.826, 1.434, 22.082], [7.148, 2.673, 18.051], [8.578, 7.01, 23.894], [5.075, 0.321, 22.369], [6.94, 5.329, 18.248], [1.496, 2.81, 19.722], [3.325, 4.157, 21.884], [3.533, 3.434, 19.884], [6.961, 3.946, 19.742], [1.574, 0.321, 22.367], [5.138, 5.238, 20.249], [5.075, 5.571, 22.37], [5.074, 9.451, 23.842], [8.574, 0.322, 22.369], [6.825, 4.156, 21.886], [2.51, 9.998, 17.88], [3.128, 9.315, 19.708], [1.573, 9.452, 23.84], [8.582, 8.168, 19.838], [8.589, 5.346, 20.271], [3.325, 9.406, 21.885], [10.325, 2.907, 23.47], [1.537, 6.6, 18.6], [1.574, 5.572, 22.37], [1.574, 7.011, 23.894], [7.285, 1.428, 15.359], [3.582, 4.647, 18.357], [9.558, 7.462, 15.085], [2.374, 7.837, 15.553], [10.056, 5.298, 18.214], [6.828, 7.601, 12.348], [9.56, 9.725, 15.603], [3.27, 9.553, 16.031], [0.704, 4.995, 12.126], [4.709, 5.908, 16.445], [3.937, 6.793, 14.829], [3.349, 4.224, 16.301], [9.674, 5.287, 15.31], [1.698, 0.062, 15.333], [6.081, 3.29, 13.41], [6.27, 7.793, 18.8], [10.449, 7.772, 18.159], [0.024, 6.753, 12.698], [3.173, 5.028, 14.406], [7.004, 9.653, 15.71], [8.047, 7.684, 16.668], [0.183, 4.209, 16.527], [3.482, 1.83, 18.509], [10.431, 1.069, 13.828]]}, "structure_after_r2SCAN": {"cell_angstrom": [10.5, 10.5, 29.0], "elements": "O O Si O O O O O O O Si O O O Si Si O O Si Si O O Si Si O O Si O Si Si O Si Si Si Si Si O Si Si O Si O Si O O O O O Si O O O O O O Si O O O O O O O Si O O Si O O O O O Hf O O Hf O O O O O Hf Hf Hf O Hf O O O O Hf O O O Hf O O Hf Hf O O O O O O O Hf O O O Hf Hf Hf O O O O O O O O Hf O O O Hf Hf Hf O Hf O Hf O O Hf O O O O Hf Hf Hf O O O Y O O Sn O Sn Sn O Sn Sn O O O O O O O Y O Sn O O", "tags": "01011101001011010000100101111100011100000000010100001111011111011111100021121221221111222221221111221121121221112112212122112112122221121122122111111111111111111111111", "positions_angstrom": [[8.918, 8.432, 8.284], [5.48, 8.859, 11.789], [9.775, 1.052, 7.05], [7.86, 10.119, 10.069], [9.973, 8.687, 10.72], [5.668, 0.888, 10.877], [4.837, 8.443, 7.882], [0.269, 9.189, 13.274], [6.283, 1.078, 8.498], [0.777, 1.049, 6.463], [6.945, 1.946, 13.74], [5.702, 6.305, 5.454], [1.382, 10.532, 10.443], [4.566, 6.487, 9.844], [7.134, 6.383, 6.326], [2.668, 9.804, 11.04], [3.78, 4.45, 5.199], [2.109, 9.531, 5.338], [1.842, 8.138, 6.18], [5.511, 2.351, 7.852], [7.117, -0.201, 17.442], [2.535, 3.349, 7.153], [4.111, 5.93, 5.85], [8.362, 3.845, 10.444], [6.579, 3.515, 7.63], [2.027, 8.421, 11.574], [0.473, 1.237, 9.907], [4.482, 4.278, 11.299], [0.449, 8.286, 11.94], [8.602, 8.685, 9.846], [4.159, 5.885, 7.474], [8.142, 3.76, 7.352], [2.794, 3.078, 8.722], [9.926, 2.179, 12.716], [3.513, 5.333, 10.505], [0.112, 10.253, 14.508], [8.94, 2.442, 6.751], [2.239, 0.499, 6.036], [9.228, 8.556, 6.694], [8.087, 7.658, 5.924], [5.133, 6.892, 8.317], [8.111, 5.044, 6.327], [3.501, 2.99, 5.888], [4.367, 2.756, 8.921], [4.866, 2.257, 6.378], [10.121, 1.587, 11.219], [2.849, 6.98, 5.531], [7.111, 4.65, 11.18], [3.508, 9.333, 8.212], [3.264, 0.193, 7.318], [6.653, 6.576, 7.868], [2.259, 8.384, 7.749], [7.664, 7.481, 10.407], [2.344, 5.822, 11.525], [0.751, 3.106, 13.069], [5.228, 10.417, 12.068], [0.204, 7.961, 6.236], [2.67, 4.545, 9.394], [7.774, 2.308, 10.341], [5.674, 5.947, 12.878], [6.181, 0.482, 13.273], [3.581, 0.024, 12.195], [8.663, 4.085, 8.863], [6.981, 0.971, 9.952], [3.631, 9.616, 9.768], [9.683, 4.254, 11.283], [5.83, 4.41, 12.159], [1.604, 2.25, 9.376], [8.323, 2.476, 12.979], [9.102, 10.183, 6.441], [2.8, 1.732, 5.106], [9.939, 0.973, 8.67], [10.341, 7.9, 22.869], [8.571, -0.082, 19.623], [8.737, 2.517, 19.439], [6.841, 2.652, 22.871], [1.417, 5.112, 19.58], [1.594, 3.945, 23.243], [3.341, 1.177, 21.481], [5.034, 9.95, 19.551], [10.339, 9.152, 21.285], [3.341, 2.651, 22.869], [5.405, 1.538, 17.042], [10.392, 8.984, 19.127], [1.681, 5.349, 16.274], [8.441, 6.491, 17.88], [8.591, 1.506, 23.295], [3.341, 6.428, 21.483], [6.842, 6.427, 21.483], [8.59, 9.195, 23.243], [8.591, 5.315, 21.77], [3.507, 7.294, 18.094], [10.342, 6.429, 21.479], [1.59, 1.504, 23.293], [1.542, 1.151, 17.398], [10.11, 2.399, 17.05], [4.897, 8.315, 14.488], [10.291, 3.76, 19.181], [3.341, 7.901, 22.87], [5.091, 1.505, 23.295], [1.649, -0.112, 19.632], [10.372, -0.025, 17.758], [10.34, 1.178, 21.482], [4.813, 2.842, 15.764], [4.899, 10.385, 15.942], [5.092, 6.755, 23.295], [5.103, 5.996, 17.824], [6.84, 9.15, 21.286], [10.34, 3.902, 21.289], [7.916, 8.128, 13.561], [6.898, 9.181, 19.163], [8.654, 1.157, 17.908], [6.842, 7.9, 22.87], [1.819, 2.722, 15.914], [5.315, 2.443, 19.181], [5.087, 3.946, 23.244], [8.588, 3.947, 23.245], [1.54, 7.855, 19.53], [6.841, 1.178, 21.483], [7.16, 2.463, 17.542], [8.593, 6.754, 23.295], [5.091, 0.064, 21.77], [6.915, 5.072, 17.65], [1.445, 2.556, 18.973], [3.341, 3.901, 21.285], [3.459, 3.187, 19.255], [6.956, 3.705, 19.163], [1.59, 0.065, 21.768], [5.163, 5.038, 19.648], [5.091, 5.315, 21.771], [5.09, 9.195, 23.243], [8.59, 0.066, 21.77], [6.841, 3.9, 21.287], [2.578, 9.711, 17.335], [3.168, 9.088, 19.166], [1.589, 9.196, 23.241], [8.612, 7.943, 19.269], [8.599, 5.112, 19.667], [3.341, 9.15, 21.286], [10.341, 2.651, 22.871], [1.638, 6.387, 18.056], [1.59, 5.315, 21.771], [1.59, 6.755, 23.295], [7.216, 1.4, 15.225], [3.518, 4.492, 17.794], [9.714, 7.392, 14.794], [2.312, 7.745, 14.82], [9.917, 4.943, 17.512], [6.791, 7.48, 12.148], [9.44, 9.58, 15.373], [3.267, 9.363, 15.471], [0.744, 4.993, 12.493], [4.625, 5.749, 15.824], [3.89, 6.623, 14.181], [3.317, 4.09, 15.742], [10.084, 5.13, 14.403], [1.555, 0.039, 15.228], [5.969, 3.199, 13.229], [6.295, 7.552, 18.23], [10.48, 7.474, 17.556], [0.014, 6.844, 12.53], [2.924, 4.9, 13.88], [6.99, 9.47, 15.257], [8.056, 7.329, 16.14], [0.212, 3.982, 15.875], [3.475, 1.614, 17.845], [10.098, 1.114, 13.906]]}, "run_times": ["melt and quench of 2 cells with the learned potential PET-MAD, 64 runs (167 atoms): 2,192 to 5,399 s each on 4 vCPUs (AMD EPYC, Intel Xeon).", "r²SCAN relaxation, 127 runs (167 atoms): 117 to 1,279 s each on 16 vCPUs (AMD EPYC, Intel Xeon).", "HSE06 single point, 4 runs (167 atoms): 496 to 995 s each on 16 vCPUs (AMD EPYC, Intel Xeon)."]}